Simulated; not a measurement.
{"formula": "Sc5CoAu2", "space_group": "Pbam", "property": "Mössbauer parameters", "of": {"nucleus": "197Au"}, "method": {"name": "r²SCAN", "program": "dft", "known_error": "Those of linear gold(I) were 11 to 38% too small, and those of square-planar gold(III) up to 1.9 mm/s off, most of all where the measured one is near zero."}, "notes": ["Spin–orbit coupling is left out, which can move the gradients at and beside Au. In our tests it moved some heavy elements' by next to nothing, and Bi's in Bi₂Se₃ by over half.", "The line was fitted to shifts from −1.47 to +2.45 mm/s, so one outside that range may be further off.", "The remaining notes are on the crystal's structure and ground state.", "r²SCAN puts the magnetic metals Cr, Fe and Co too low in energy beside many of their compounds, so one that has been made can seem unstable, most of all where that element is among its competing phases."], "values": {"sites": {"Au": {"isomer_shift_mm_per_s": null, "quadrupole_splitting_mm_per_s": -3.15, "Vzz_1e21_V_per_m2": -29.0, "asymmetry": 0.37, "Vzz_axis": "along c"}}}, "structure": {"cell": {"a": 6.634, "b": 10.607, "c": 4.515}, "sites": [["Sc", "2a", 0, 0, 0], ["Sc", "4g", 0.1378, 0.2989, 0], ["Sc", "4h", 0.1805, 0.5836, 0.5], ["Co", "2c", 0, 0.5, 0], ["Au", "4h", 0.082, 0.8424, 0.5]], "relaxed_in": "r²SCAN", "starting_structure": "a calculated one from the Alexandria database"}, "ground_state": {"method": "r²SCAN", "program": "dft", "energy_above_hull_meV_per_atom": 71, "magnetic_order": "none"}, "notes_on_the_results": {"notes": ["The parameters are for atoms at rest. Velocities are for the γ ray of 77.3 keV. The splitting has the sign of eQVzz, for the ground level's tabulated quadrupole moment Q of +547 mb (Stone, IAEA, INDC(NDS)-0833, 2021).", "At Au the isomer shift comes out as +6.90 mm/s.", "By Löwdin's projections in the DFT code, Au's d orbitals hold 9.57 electrons, and dxy + dx²−y² − (dxz + dyz)/2 − dz² is +0.02, with z along the axis of Vzz. These counts move charge from anions to cations, so they compare only between sites with like neighbours, and to about 0.03 electron. A positive imbalance makes Vzz more positive, but uneven p orbitals, which aren't counted, often outweigh it.", "The isomer shift is against a source in Pt, from the density at the nucleus by a straight line that is fitted to the measured shifts of 12 sites. It misses those by nearly a fifth of their range, so the shift isn't given as a value."]}, "run_times": {"this_property": ["r²SCAN single point with electric field gradients (16 atoms, 600 k-points): 1.9 min on 4 vCPUs (Intel Xeon).", "r²SCAN single point with electric field gradients on a coarser k-mesh as a check (16 atoms, 288 k-points): 1.8 min on 4 vCPUs (Intel Xeon).", "r²SCAN single point (16 atoms, 288 k-points): 22 s on 16 vCPUs (AMD EPYC).", "Together these used 21 vCPU-minutes."]}}